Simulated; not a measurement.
{"formula": "Sr2CdP2", "space_group": "Cmc2_1", "property": "spin–orbit splittings at the band edges", "method": {"name": "r²SCAN with spin–orbit coupling", "program": "dft", "known_error": "In our tests on 11 semiconductors with no atom heavier than tellurium, r²SCAN's split-off energies were typically 5% under the measured ones (in Carrier and Wei, arXiv:cond-mat/0403409), while its gaps are usually too narrow, and its spin splittings have had only one test against measurement (Sakano et al., arXiv:1205.3005)."}, "notes": ["The bands, and so the gap, were made self-consistent with spin–orbit coupling, with no atom moved.", "The remaining notes are on the crystal's structure and ground state.", "The gap in r²SCAN+rVV10 is typically 20 to 30% too narrow, by our tests."], "values": {"r²SCAN_gap_without_the_coupling_eV": 1.35, "r²SCAN_gap_with_the_coupling_eV": 1.35, "valence_top_at": "Γ", "conduction_bottom_at": "Γ", "valence_spin_splitting_meV": 0, "valence_spin_splitting_coefficient_α_eV_Å": "under 0.05", "conduction_spin_splitting_meV": 0, "conduction_spin_splitting_coefficient_α_eV_Å": "under 0.05"}, "structure": {"cell": {"a": 4.33, "b": 16.498, "c": 7.479}, "sites": [["Sr", "4a", 0, 0.0369, 0], ["Sr", "4a", 0, 0.2033, 0.3415], ["Cd", "4a", 0, 0.4039, 0.1537], ["P", "4a", 0, 0.1747, 0.743], ["P", "4a", 0, 0.4389, 0.7966]], "relaxed_in": "r²SCAN+rVV10", "starting_structure": "a calculated one, made by putting other elements into a structure from the Materials Project or the Crystallography Open Database and relaxing it with the learned potential PET-OMat"}, "ground_state": {"method": "r²SCAN+rVV10", "program": "dft", "energy_above_hull_meV_per_atom": 0, "magnetic_order": "none"}, "notes_on_the_results": {"notes": ["Without the coupling, the valence edge at Γ has three levels within 180 meV. With it, the second pair of levels there lies 167 meV lower than the first, and the third 198 meV lower. The closest fit to one threefold level has a split-off energy of 43 meV. That doesn't count as a value, since unrelated levels can fit so small an energy by chance.", "Without the coupling, the conduction edge isn't a threefold level that lies clear of the other bands, so it gets no split-off energy.", "Spins at the valence edge: the band's two branches lie within 1 meV of each other. Near Γ they have no splitting that is linear in k, or one with a coefficient under 0.05 eV Å. The fit gives about 0.030, which is too small to be resolved here.", "Spins at the conduction edge: the band's two branches lie within 1 meV of each other. Near Γ they have no splitting that is linear in k, or one with a coefficient under 0.05 eV Å. The fit gives about 0.013, which is too small to be resolved here."]}, "run_times": {"this_property": ["r²SCAN single point, 2 runs (10 atoms): 19 s (40 k-points) and 26 s (160 k-points) on 4 vCPUs (Intel Xeon).", "r²SCAN single point with band energies, 2 runs (10 atoms, 40 k-points): 17 s (bands at 4 k-points) and 39 s (bands at 66 k-points) on 4 vCPUs (Intel Xeon).", "r²SCAN+SOC single point with band energies (10 atoms, 40 k-points, with a search for the band edges over many further k-points): 30 s on 16 vCPUs (Intel Xeon).", "Together these used 15 vCPU-minutes."]}}